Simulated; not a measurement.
{"formula": "BaGe4O9", "space_group": "P321", "property": "point defect", "of": {"defect": "interstitial Ba"}, "method": {"name": "HSE06 supercell at one k-point, with the atoms held where r²SCAN left them after a search in PBEsol, and corrected for its size", "program": "VASP 6.6.1, with our DFT code for the band gap and the permittivities, and pydefect 0.10.1 for the correction", "known_error": "This sort of defect wasn't checked systematically, but donors' levels deeper than 0.1 eV were 0.3 eV from measured ones on average, and anion vacancies' 0.5 eV."}, "notes": ["Charges from +2 to 0 were calculated, in a supercell of 84 atoms whose images lie 9.5 Å apart. There, at one mean-value k-point, away from Γ, VASP relaxed seven defect structures with PBEsol, and then, with r²SCAN, the best at each charge that the defect held. A relaxation stops, often at its first step in the second functional, once it is predicted to gain under 4 meV more in the first or 8 meV in the second, and that gain is counted. One that runs out of steps may have up to 50 meV left. The size correction (after Kumagai and Oba) uses a static permittivity of 9.8 to 12.0 by axis.", "Only its likeliest places were calculated, so a lower one may have been missed. Only the nearest neighbours are listed, so longer bonds may be left out.", "The remaining notes are on the crystal's structure and ground state.", "The gap in r²SCAN is typically 20 to 30% too narrow, by our tests."], "caution": "Some of these results are doubtful; see the notes after them.", "structure": {"cell": {"a": 11.649, "c": 4.755}, "sites": [["Ba", "3e", 0.332, 0, 0], ["Ge", "1a", 0, 0, 0], ["Ge", "2d", "1/3", "2/3", 0.1011], ["Ge", "3f", 0.821, 0, 0.5], ["Ge", "6g", 0.1498, 0.6625, 0.5916], ["O", "3f", 0.5179, 0, 0.5], ["O", "6g", 0.0636, 0.1519, 0.2352], ["O", "6g", 0.1115, 0.7868, 0.6916], ["O", "6g", 0.182, 0.5885, 0.8753], ["O", "6g", 0.2501, 0.5137, 0.3256]], "relaxed_in": "r²SCAN", "starting_structure": "a calculated one from the Materials Project"}, "values": {"host_band_gap_eV": 5.2, "stable_charges": null, "transition_levels": [{"charges": "+2/0", "above_valence_band_eV": null, "below_conduction_band_eV": null}]}, "ground_state": {"method": "r²SCAN", "program": "our DFT code", "energy_above_hull_meV_per_atom": 0, "magnetic_order": "none"}, "notes_on_the_results": {"notes": ["VASP then ran HSE06 on four of the defect's structures and on the perfect cell, with the atoms held. Those are the states that were stable in r²SCAN or might become so, and the hybrid hasn't tested any other charge. The valence-band top is the perfect cell's highest level, moved by r²SCAN's step from its k-point to the true top, and the gap of 5.2 eV is HSE06's by our DFT code.", "As the Fermi level rises through the gap, the defect's charge seems to go from +2 to 0. (+2/0) isn't settled: at a charge of +1, the study in r²SCAN, with self-interaction taken out, traps its electron, and the hybrid binds it less than that study does, and by under 0.6 eV if at all, on a structure from that study. Whatever that state's energy, the charges +2 and 0 cross 4.18 eV above the valence-band top and 1.02 eV below the conduction-band bottom. The charge of 0 may not be stable at all, since the state at a charge of +1 may lie lower. No negative state was found to be stable in the gap.", "Counting from the valence-band top, the study from r²SCAN's energies, in the same gap, has (+2/0) at 4.05 eV.", "At a charge of +2, it has 8 O at 2.51 to 2.91 Å. At a charge of 0, it has 9 O at 2.57 to 3.02 Å and 1 Ge at 3.07 Å, and one O atom has moved 1.1 Å towards it.", "No run was made at a negative charge, since the search stops where PBEsol shows no level of the defect's own for more electrons, so such a state isn't ruled out.", "These further numbers aren't settled. A state at a charge of +1 isn't counted, since a carrier is bound less than in r²SCAN with its self-interaction taken out. If it is counted, then by HSE06's own states, at +2, +1 and 0, the metastable (+2/+1) lies 0.54 eV below the conduction-band bottom.", "HSE06 often makes so wide a gap too narrow, by a few tenths of an eV or, in the widest, by over 2 eV, so levels may lie further from one edge or both than is given, and one just inside the true gap may be missed.", "The remaining notes are on the crystal's structure and ground state.", "The crystal's relaxation began in space group P3 with 42 atoms in the primitive cell, and ended within 0.03 Å of the higher symmetry of space group P321."]}, "run_times": {"this_property": ["Our DFT code, r²SCAN single point (42 atoms, 20 k-points): 30 s on 4 vCPUs (AMD EPYC).", "Our DFT code, r²SCAN single point (42 atoms, 81 k-points): 27 s on 16 vCPUs (AMD EPYC).", "Our DFT code, HSE06 single point with band energies (42 atoms, 16 k-points, bands at 2 k-points): 5.9 min on 16 vCPUs (AMD EPYC).", "Our DFT code, r²SCAN single point with band energies (42 atoms, 45 k-points, bands at 4 k-points): 21 s on 16 vCPUs (AMD EPYC).", "Our DFT code, r²SCAN DFPT Γ-point phonons, permittivity and Born charges with their ground state (42 atoms, 20 k-points, further k-points of its own for the field's response): 5.1 min on 16 vCPUs (AMD EPYC).", "pydefect, finite-size charge corrections, 15 runs: 2 to 4 s each on 4 vCPUs (AMD EPYC), summing to 43 s.", "Its runs, timed or not, include those on the perfect crystal, and the semilocal search for the defect's structures."]}}